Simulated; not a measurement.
{"formula": "Zn3BeS4", "space_group": "P-43m", "property": "surface energy and band edges", "of": {"face": "(3 1 0)", "terminations": ["Zn (out of Zn2S2), with S at 0.93 Å, Zn2S (out of Zn2S2) at 1.68 Å, S at 2.40 Å, Be (out of ZnBe) at 2.50 Å and S at 2.59 Å beneath it as cut", "Zn (out of ZnBe), with S (out of Zn2S2) at 0.88 Å, ZnBe at 1.66 Å, S at 1.76 Å, ZnS2 (out of Zn2S2) at 2.50 Å and S at 3.23 Å beneath it as cut"]}, "method": {"name": "r²SCAN on a slab, with HSE06 for the band edges that are marked so", "program": "dft", "known_error": "In our tests on ten faces, ionisation energies were on average 0.4 eV off in HSE06 and 0.8 in r²SCAN, and up to 1.1 and 1.7 too low (MgO), and seven faces' affinities 0.3 and 0.4 eV off on average, and up to 0.9 and 1.2; the surface energy is untested."}, "notes": ["The band edges are the crystal's own, and leave out the face's states in the gap, which either side may hold.", "The cut isn't flat, but goes round some atoms.", "The cut breaks 12.6 Zn–S (2.32 Å) and 1.1 Be–S (2.15 Å) bonds per nm², for the two new faces together.", "The slab's two sides differ, so its energy and stress are their means, and any pair of numbers is in the order of the terminations.", "The slab is bare and stoichiometric. A learned potential (PET-OMat) chose its cut and starting positions, from which r²SCAN relaxed it, with its middle held. A reconstruction may have been missed.", "The remaining notes are on the crystal's structure and ground state.", "The gap in r²SCAN is typically 20 to 30% too narrow, by our tests."], "caution": "Some of these results are doubtful; see the notes after them.", "values": {"mean_surface_energy_J_per_m2": 0.81, "ionisation_energy_eV": [5.73, 5.81], "electron_affinity_eV": [2.34, 2.42], "ionisation_energy_hse06_eV": [6.1, 6.19], "electron_affinity_hse06_eV": [2.08, 2.17], "empty_surface_states_below_conduction_bottom_eV": 0.2, "mean_tensile_surface_stress_averaged_over_directions_N_per_m": -0.2, "outer_atoms_move_out_from_slab_middle_A": [{"Zn": -1.0}, {"Zn": -1.06}]}, "structure": {"cell": {"a": 5.26}, "sites": [["Zn", "3c", 0, 0.5, 0.5], ["Be", "1a", 0, 0, 0], ["S", "4e", 0.2356, 0.2356, 0.2356]], "relaxed_in": "r²SCAN", "starting_structure": "a calculated one from the Alexandria database", "slab": {"atoms": 88, "thickness_A": 18.3, "surface_cell": {"a": 5.26, "b": 16.63, "gamma": 90.0}}}, "ground_state": {"method": "r²SCAN", "program": "dft", "energy_above_hull_meV_per_atom": 20, "magnetic_order": "none"}, "notes_on_the_results": {"notes": ["Relaxing moves Zn atoms by up to 1.1 Å, so the values are of a face that has rearranged, and may no longer end as it was cut."]}, "run_times": {"this_property": ["The learned potential PET-OMat, first guess at the structure, which DFT may not use (8 atoms): 9 s on 4 vCPUs (Intel Xeon).", "The learned potential PET-OMat, screening and relaxations of candidate slabs, 4 runs (at most 128 atoms): from 40 s (1 face) to 3.8 min (9 faces) on 16 vCPUs (AMD EPYC), summing to 6.9 min.", "r²SCAN single point, 11 runs: from 18 s (40 atoms, 12 k-points, cell with vacuum) to 12 min (112 atoms, 32 k-points, cell with vacuum) on 16 vCPUs (Intel Xeon), summing to 34 min.", "r²SCAN single point, 9 runs: from 8 s (8 atoms, 80 k-points) to 34 s (32 atoms, 16 k-points, cell with vacuum) on 4 vCPUs (Intel Xeon), summing to 2.8 min.", "r²SCAN relaxation in a fixed cell, 6 runs (cell with vacuum): from 9 s (32 atoms, 16 k-points, 2 steps) to 56 s (88 atoms, 4 k-points, 5 steps) on 16 vCPUs, summing to 2.5 min.", "r²SCAN single point with band energies, 3 runs (cell with vacuum): from 34 s (32 atoms, 16 k-points, bands at 20 k-points) to 3.5 min (88 atoms, 8 k-points, bands at 22 k-points) on 16 vCPUs (Intel Xeon), summing to 4.8 min.", "r²SCAN single point with band energies, 2 runs (8 atoms, bands at 1 k-point): 7 s (32 k-points) and 7 s (54 k-points) on 4 vCPUs (Intel Xeon).", "HSE06 single point (8 atoms, 32 k-points): 8 s on 16 vCPUs (AMD EPYC).", "HSE06 single point, 3 runs (cell with vacuum): from 31 s (24 atoms, 9 k-points) to 2.5 min (56 atoms, 3 k-points) on 16 vCPUs (Intel Xeon), summing to 3.9 min.", "Together these used 14 vCPU-hours.", "These runs were for 5 cuts of its faces together."]}}